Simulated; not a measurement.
{"formula": "Ge2P2S6", "space_group": "Pc", "property": "Seebeck coefficient against doping and temperature", "of": {"carriers": "electrons"}, "method": {"name": "Boltzmann equation at a constant relaxation time, on r²SCAN's bands with spin–orbit coupling and without rVV10", "program": "The DFT code and BoltzTraP2 26.3.1", "known_error": "In our only tests with gaps over 1 eV in r²SCAN, on three oxides and TiCoSb, whose gaps reach 2.2 eV, it fell short of all 14 measured coefficients, typically by a third. Our checks add no k-points between the lines that a note describes, so a value can occasionally be off by several times what they show, above all where many bands cross near an edge, as in a supercell."}, "notes": ["Each mass is that of one parabolic band with as many electrons and the same conductivity or Seebeck coefficient.", "The values without an axis are for grains of all orientations side by side. In so low a symmetry the axes are the conductivity's principal ones, which are found anew at each doping and temperature.", "While one sign of carrier conducts, the coefficient depends on how the relaxation time changes with energy, and not on its length. The second set of values has scattering in proportion to the density of states, which in doped crystals missed measurements by more, nearly always falling short, and sometimes had the wrong sign.", "The highest power factor is sought among the dopings of 10¹⁷ to 10²¹ per cm³ that give the coefficient the carriers' own sign, and leave the Fermi level within 0.5 eV of the gap.", "Doping only moves the Fermi level in the static crystal's bands, which is crude at 10²¹ per cm³. Phonon drag and polarons are left out, and whether the crystal can be so doped or so heated isn't calculated.", "The remaining notes are on the crystal's structure and ground state.", "The gap in r²SCAN+rVV10 is typically 20 to 30% too narrow, by our tests."], "values": {"net_doping_per_cm3": [1e+18, 1e+19, 1e+20, 1e+21], "seebeck_coefficient_microvolt_per_K": {"300 K": [-535, -339, -157, -37], "600 K": [-622, -424, -231, -74], "900 K": [-674, -475, -280, -106]}, "seebeck_coefficient_with_scattering_by_density_of_states_microvolt_per_K": {"300 K": [-475, -281, -118, 17], "600 K": [-570, -372, -182, -7], "900 K": [-617, -419, -223, -38]}, "seebeck_coefficient_by_axis_microvolt_per_K": {"best conducting": {"300 K": [-542, -345, -161, -30], "600 K": [-622, -424, -230, -64], "900 K": [-669, -470, -274, -95]}, "second": {"300 K": [-511, -315, -164, -51], "600 K": [-636, -438, -245, -88], "900 K": [-689, -491, -295, -119]}, "third": {"300 K": [-541, -345, -136, -42], "600 K": [-605, -408, -218, -91], "900 K": [-672, -474, -282, -127]}}, "conductivity_over_relaxation_time_1e18_per_ohm_m_s": {"300 K": [0.033, 0.33, 3.1, 21], "600 K": [0.028, 0.28, 2.7, 19], "900 K": [0.022, 0.22, 2.1, 16]}, "conductivity_over_relaxation_time_by_axis_1e18_per_ohm_m_s": {"best conducting": {"300 K": [0.06, 0.6, 5.8, 40], "600 K": [0.052, 0.52, 5.0, 34], "900 K": [0.041, 0.41, 4.0, 28]}, "second": {"300 K": [0.021, 0.2, 1.8, 15], "600 K": [0.017, 0.17, 1.6, 13], "900 K": [0.014, 0.14, 1.4, 11]}, "third": {"300 K": [0.018, 0.18, 1.7, 8.6], "600 K": [0.014, 0.14, 1.3, 8.5], "900 K": [0.011, 0.11, 1.1, 7.8]}}, "fermi_level_above_the_conduction_band_bottom_eV": {"300 K": [-0.09, -0.03, 0.04, 0.23], "600 K": [-0.25, -0.13, 0.0, 0.2], "900 K": [-0.43, -0.25, -0.07, 0.17]}, "conductivity_mass_in_electron_masses": {"300 K": [0.85, 0.86, 0.91, 1.3], "600 K": [1.0, 1.0, 1.1, 1.5], "900 K": [1.3, 1.3, 1.3, 1.8]}, "seebeck_mass_in_electron_masses": {"300 K": [1.4, 1.4, 1.4, 1.2], "600 K": [1.4, 1.4, 1.3, 1.3], "900 K": [1.3, 1.3, 1.3, 1.3]}, "highest_power_factor_over_relaxation_time_1e10_W_per_m_K2_s": {"300 K": 7.6, "600 K": 16, "900 K": 22}, "doping_at_that_power_factor_per_cm3": {"300 K": 1e+20, "600 K": 2e+20, "900 K": 4e+20}, "seebeck_coefficient_at_that_power_factor_microvolt_per_K": {"300 K": -149, "600 K": -165, "900 K": -176}, "gap_of_these_bands_eV": 2.37}, "structure": {"cell": {"a": 6.398, "b": 7.442, "c": 11.456, "beta": 123.29}, "sites": [["Ge", "2a", 0, 0.0947, 0], ["Ge", "2a", 0.4294, 0.3554, 0.4645], ["P", "2a", 0.8321, 0.1365, 0.2346], ["P", "2a", 0.8292, 0.3556, 0.3659], ["S", "2a", 0.0524, 0.4567, 0.8591], ["S", "2a", 0.2018, 0.0715, 0.3388], ["S", "2a", 0.4757, 0.4519, 0.276], ["S", "2a", 0.649, 0.0689, 0.7574], ["S", "2a", 0.6759, 0.2262, 0.0384], ["S", "2a", 0.9667, 0.2328, 0.5529]], "relaxed_in": "r²SCAN+rVV10", "starting_structure": "a guess, made by putting other elements into another crystal's structure, and relaxing or resizing it with learned potentials"}, "ground_state": {"method": "r²SCAN+rVV10", "program": "dft", "energy_above_hull_meV_per_atom": 19, "magnetic_order": "none"}, "notes_on_the_results": {"notes": ["The bands have a gap of 2.37 eV, against a gap of 2.38 eV without spin–orbit coupling.", "Within 0.3 eV of their bottom, the conduction bands have minima at a point near k = (0.5, 0.23, 0) (2 valleys) and at Γ (one valley, 0.22 eV higher). Here k is in the reciprocal axes of the conventional cell. Valleys with a barrier of under 15 meV between them count as one. Where two bands cross, the interpolation can make the crossing look like a valley.", "The sums count the calculated bands' states within 1.2 eV of the band edges, with BoltzTraP2's limit on the Fermi function's argument (fd._FD_XMAX) set to 60. For the second set, our script finds the mean squared velocity at each energy in bins of 0.005 meV, on up to eight randomly shifted k-meshes.", "BoltzTraP2 interpolated the bands from 653 k-points that symmetry leaves distinct, and misses further points near the edges by about 1 meV. The crystal's lattice planes lie up to 9.6 Å apart, so each k-point near a band edge was put on a line of 12 across the zone, at right angles to those planes. As a check, the sums were repeated with lines of half as many, and with a Fourier series that is smoother from one line to the next, each time with other random shifts. That changes the given tables of Seebeck coefficients and conductivities by 1% or less, with a coefficient's size taken as at least 86 μV/K and at most 500."]}, "run_times": {"this_property": ["r²SCAN single point (20 atoms, 24 k-points): 17 s on 4 vCPUs (AMD EPYC).", "r²SCAN single point (20 atoms, 90 k-points): 13 s on 16 vCPUs (AMD EPYC).", "r²SCAN single point with band energies, 2 runs (20 atoms, 24 k-points): 14 s (bands at 33 k-points) and 28 s (bands at 75 k-points) on 16 vCPUs (AMD EPYC).", "r²SCAN single point with band energies (20 atoms, 24 k-points, bands at 9 k-points): 22 s on 4 vCPUs (AMD EPYC).", "r²SCAN+SOC single point with band energies, 3 runs (20 atoms, 24 k-points): from 25 s (bands at 32 k-points) to 3.2 min (bands at 101 k-points) on 16 vCPUs, summing to 4.9 min.", "r²SCAN+SOC single point with band energies, 2 runs (20 atoms, 24 k-points, bands at 208 k-points): 7.8 to 9.3 min each on 16 vCPUs (Intel Xeon).", "BoltzTraP2, band interpolation and Boltzmann transport, 3 runs (20 atoms, 32 bands): from 16 s to 30 s (both of those: 653 irreducible k-points) on 4 vCPUs (AMD EPYC), summing to 69 s.", "BoltzTraP2, band interpolation and search for valleys (20 atoms, 32 bands, 243 irreducible k-points): 3 s on 4 vCPUs (AMD EPYC).", "Together these used 6.2 vCPU-hours."]}}